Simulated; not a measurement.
{"formula": "YAuO", "space_group": "P4/nmm", "property": "electric field gradients and quadrupole couplings", "method": {"name": "r²SCAN", "program": "dft", "known_error": "These runs use's own PAW data, which differ from the ground state's."}, "notes": ["The gradients are for atoms at rest. Vzz is the tensor's principal value of largest size. A coupling is the size of eQVzz/h, for the isotope's tabulated quadrupole moment Q (Stone, IAEA, INDC(NDS)-0833, 2021).", "Spin–orbit coupling is left out, which can move the gradients at and beside Au. In our tests it moved some heavy elements' by next to nothing, and Bi's in Bi₂Se₃ by over half."], "caution": "Some of these results are doubtful; see the notes after them.", "values": {"sites": {"Y": {"Vzz_1e21_V_per_m2": 3.47, "asymmetry": 0.0}, "Au": {"Vzz_1e21_V_per_m2": 15.3, "asymmetry": 0.0, "Vzz_axis": "along c (towards a neighbouring Y)", "isotope": "197Au", "quadrupole_coupling_size_MHz": 203, "highest_NQR_line_MHz": 101}, "O": {"Vzz_1e21_V_per_m2": 1.12, "asymmetry": 0.0, "isotope": "17O", "quadrupole_coupling_size_MHz": 0.691, "highest_NQR_line_MHz": 0.207}}}, "structure": {"origin_choice": 2, "cell": {"a": 3.85, "c": 7.203}, "sites": [["Y", "2c", 0.25, 0.25, 0.1542], ["Au", "2c", 0.25, 0.25, 0.5792], ["O", "2a", 0.75, 0.25, 0]], "relaxed_in": "r²SCAN", "starting_structure": "a calculated one from the Alexandria database"}, "ground_state": {"method": "r²SCAN", "program": "dft", "energy_above_hull_meV_per_atom": 49, "magnetic_order": "none"}, "notes_on_the_results": {"notes": ["By Löwdin's projections in the DFT code, Au's d orbitals hold 9.75 electrons, and dxy + dx²−y² − (dxz + dyz)/2 − dz² is +0.02, with z along the axis of Vzz. These counts move charge from anions to cations, so they compare only between sites with like neighbours, and to about 0.03 electron. A positive imbalance makes Vzz more positive, but uneven p orbitals, which aren't counted, often outweigh it.", "The gradient at Au is less sure than the known error says. Those of linear gold(I) were 11 to 38% too small, and those of square-planar gold(III) up to 1.9 mm/s off, most of all where the measured one is near zero.", "At Y and O, a coarser mesh of k-points may change the gradient by up to a quarter, or by 0.04 × 10²¹ V/m² where it is small.", "The remaining notes are on the crystal's structure and ground state.", "The ground state's bands, in r²SCAN, touch or overlap only slightly, and that functional can close a real gap."]}, "run_times": {"this_property": ["r²SCAN single point with electric field gradients (6 atoms, 3,600 k-points): 28 s on 4 vCPUs (Intel Xeon).", "r²SCAN single point with electric field gradients on a coarser k-mesh as a check (6 atoms, 1,728 k-points): 11 s on 4 vCPUs (Intel Xeon).", "r²SCAN single point (6 atoms, 810 k-points): 12 s on 4 vCPUs (AMD EPYC).", "Together these used 3.4 vCPU-minutes."]}}